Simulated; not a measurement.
{"material": "amorphous SiO₂/largely crystalline HfO₂ with an oxide layer of 75% V and 25% Sc", "family": "dipole layers between amorphous silica and largely crystalline hafnia", "design": {"dopant": "V", "codopant": "Sc", "share": 25}, "added_cations_1e14_per_cm2": {"Sc": 1.81, "V": 5.44}, "method": "Learned potentials made this structure. NEP89 quenched the two films, and PET-MAD relaxed them, and then, with every mass set to 25 u, melted the middle of the stack at 5000 K, held it at 3200 K for 4.5 ps, cooled it to 1400 K in 9 ps and then to 100 K, and relaxed it. r²SCAN at 500 eV (PAW, Γ point, dipole correction) then relaxed it for up to 12 steps, towards 0.12 eV/Å. Atoms tagged 0 stayed where the potentials put them, and those tagged 2 moved as one body. The undoped stacks' and crystalline oxides' values were calculated beforehand in the DFT code, with the same PAW files. A threshold shift is the vacuum step of a blank, which is the same stack with a layer of HfO₂, less this stack's.", "check_against_measurements": "This method missed its check: for six elements, differences between mean shifts were 0.32 V off, where 0.25 was allowed and predicting no change gives 0.44. That supports a large change's direction, and not its size. The other quantities are unchecked. Measured with Sc alone, in other stacks: −0.05 V for a whole film of its oxide, with fixed charge taken out (Adachi et al., ECS Transactions 11(4), 157, 2007). No measured shift was compared for V.", "limits": "There is no silicon channel, gate metal or fixed charge, and the layer was put at the interface by hand. The potentials have no explicit long-range electrostatics. PET-MAD's energies favour large dipoles more than r²SCAN's do, so it probably exaggerates differences between layers. The slab's free faces can set its gap. The melt's height is fixed by an assumed volume for each oxide, which the added thickness mostly repeats.", "note": "This is one small glass. Its step scatters from glass to glass by 0.6 to 1.2 V, depending on the layer, so only the mean of many is a prediction. A state's shares are as the DFT code divides it among the atoms, and another division would give other shares.", "zero_of_the_shifts": "The blank only adds HfO₂ to HfO₂, which should shift nothing, yet its vacuum step lies 0.26 ± 0.05 V from that of the stack with no layer, for an unknown cause. So the zero of these shifts is unsure by about that much, and those from the blank were mostly more negative than the measured ones. This layer's mean shift is negative from the blank and positive from the stack with no layer, so the calculation doesn't show which way it moves a threshold.", "threshold_shift_of_all_cells_V": {"mean": -0.127, "standard_error": 0.072, "cells": 121, "mean_from_the_stack_with_no_layer": 0.141}, "r2SCAN": {"vacuum_step_hafnia_less_silica_eV": -1.212, "slab_gap_eV": 2.091, "highest_filled_state_shares": {"Si": 0.0, "O": 0.95, "Hf": 0.05, "V": 0.0, "Sc": 0.0}, "lowest_empty_state_shares": {"Si": 0.0, "O": 0.23, "Hf": 0.03, "V": 0.74, "Sc": 0.0}, "threshold_shift_V": -0.268, "largest_force_left_eV_per_angstrom": 0.039, "dopants": {"Sc": {"effective_coordination_number": 4.36, "oxygen_bond_angstrom": 2.039, "share_of_its_oxygens_on_Si": 0.22, "share_of_its_oxygens_on_Hf": 0.56}, "V": {"effective_coordination_number": 3.9, "oxygen_bond_angstrom": 1.729, "share_of_its_oxygens_on_Si": 0.04, "share_of_its_oxygens_on_Hf": 0.7}}, "Si_O_Si_bridges": 46, "oxygens_on_one_Si": 4, "O_O_bonds": 0}, "structure_from_the_learned_potentials": {"cell_angstrom": [10.5, 10.5, 30.0], "elements": "Si O Si O O O O O O Si O O Si O O O Si O O O Si O O O Si O O O O O Si O Si Si Si Si Si Si O O O O O Si Si O O O Si O O Si O Si Si O O Si O Si O O O O Si O O O O O Si O O Hf O O O O O O O O Hf Hf O Hf O O Hf O O O O O O O O O Hf Hf Hf Hf Hf Hf Hf O Hf O O O O O Hf Hf Hf Hf O O O Hf O O O Hf O O O Hf O O O O O Hf Hf O O O O Hf O Hf O O O V O O O V O Sc Sc O O O O O O O V O V O O V O V O O", "tags": "00101001100001000111111100000101000011100011011011010110011001000110111021122122111211212121211222121211122111121121221122221122221212211212122111111111111111111111111111", "positions_angstrom": [[4.132, 8.754, 6.083], [2.688, 8.373, 5.381], [9.984, 9.554, 12.186], [7.721, 10.191, 6.444], [8.561, 8.727, 12.237], [3.812, 10.216, 6.691], [1.936, 1.716, 6.201], [3.761, 3.14, 10.208], [4.111, 9.119, 12.392], [5.612, 3.394, 6.795], [0.353, 2.418, 8.291], [10.269, 0.332, 6.797], [8.254, 7.881, 8.618], [9.434, 2.846, 10.479], [8.756, 3.938, 8.053], [3.432, 5.638, 8.501], [9.342, 2.672, 8.884], [1.414, 2.096, 10.716], [2.096, 7.242, 12.343], [6.166, 2.472, 10.929], [3.606, 7.678, 11.822], [5.679, 5.004, 10.492], [7.174, 1.989, 13.483], [1.269, 6.39, 10.019], [0.407, 1.832, 6.753], [3.043, 1.366, 8.47], [9.001, 9.326, 8.601], [4.945, 4.82, 6.371], [0.233, 7.231, 5.702], [0.407, 8.752, 11.096], [9.237, 6.753, 6.141], [3.482, 7.707, 10.177], [8.638, 3.799, 6.426], [2.546, 6.866, 9.126], [3.883, 5.871, 6.946], [1.753, 7.31, 6.228], [0.786, 7.176, 11.352], [5.942, 2.451, 12.558], [3.4, 0.538, 10.875], [9.83, 2.774, 5.925], [2.514, 5.866, 6.051], [5.71, 3.415, 8.399], [7.766, 7.095, 15.899], [1.523, 9.918, 14.454], [7.04, 8.724, 6.225], [5.652, 4.07, 12.917], [0.17, 9.437, 13.654], [8.46, 1.379, 8.406], [5.329, 3.508, 9.961], [9.901, 0.607, 11.755], [4.424, 7.41, 6.971], [8.388, 7.194, 11.654], [5.634, 8.903, 5.421], [5.816, 5.47, 12.049], [10.491, 2.102, 11.487], [9.16, 6.843, 7.764], [8.917, 5.226, 5.713], [2.857, 1.8, 10.027], [7.987, 7.331, 10.088], [3.354, 1.25, 6.902], [6.888, 8.104, 7.746], [9.874, 6.503, 11.828], [7.098, 3.296, 6.129], [4.581, 2.198, 6.39], [8.854, 0.055, 7.556], [2.406, 0.319, 13.412], [4.468, 7.842, 16.619], [1.863, 7.658, 7.848], [7.244, 6.243, 12.309], [4.636, 6.542, 12.355], [3.697, 0.207, 12.427], [8.114, 7.74, 5.478], [9.194, 1.551, 24.565], [7.028, 1.433, 19.235], [8.35, 3.126, 18.845], [6.385, 1.548, 24.615], [9.195, 5.053, 24.562], [0.079, 8.594, 20.725], [1.455, 3.3, 22.803], [3.95, 8.549, 24.566], [0.729, 3.464, 15.69], [8.065, 5.166, 20.75], [1.624, 8.402, 19.281], [10.489, 10.298, 24.192], [0.07, 2.912, 12.9], [4.297, 3.118, 20.478], [3.945, 1.556, 24.561], [6.381, 9.869, 18.851], [7.822, 1.55, 23.092], [4.266, 1.242, 18.465], [3.986, 6.799, 22.606], [6.437, 1.54, 16.817], [9.201, 8.551, 24.565], [7.968, 8.565, 20.955], [0.672, 5.489, 14.052], [3.942, 5.053, 24.566], [6.384, 5.049, 24.616], [3.98, 3.306, 22.606], [6.818, 4.901, 19.112], [5.239, 6.8, 24.192], [9.61, 3.889, 17.154], [2.574, 5.051, 23.09], [9.613, 3.284, 20.502], [9.47, 6.859, 20.491], [4.362, 6.737, 20.559], [6.705, 3.3, 22.802], [10.492, 6.8, 24.187], [9.549, 8.747, 16.783], [0.245, 1.715, 20.725], [8.157, 1.564, 20.944], [0.406, 6.728, 19.056], [9.231, 3.299, 22.608], [1.612, 5.122, 19.486], [10.135, 0.068, 17.201], [7.822, 5.05, 23.091], [4.101, 10.371, 20.403], [9.234, 10.298, 22.608], [1.135, 5.05, 24.613], [5.323, 4.969, 20.651], [9.814, 0.026, 20.507], [1.135, 1.549, 24.619], [6.391, 8.551, 24.617], [6.708, 10.299, 22.8], [5.234, 3.3, 24.19], [5.377, 8.59, 20.784], [5.958, 6.885, 19.16], [6.71, 6.801, 22.805], [5.242, 10.298, 24.19], [1.458, 10.3, 22.803], [3.985, 10.297, 22.609], [0.738, 10.224, 18.836], [9.235, 6.801, 22.605], [5.876, 3.14, 19.102], [2.577, 8.551, 23.092], [2.571, 1.55, 23.092], [0.12, 5.052, 20.887], [2.85, 4.881, 21.032], [1.461, 6.802, 22.798], [1.793, 8.036, 17.206], [10.485, 3.299, 24.192], [2.997, 1.514, 20.915], [7.826, 8.55, 23.093], [1.141, 8.548, 24.615], [2.822, 8.665, 20.96], [2.951, 6.685, 19.188], [10.473, 4.0, 14.32], [4.059, 0.008, 16.096], [0.381, 3.71, 18.668], [4.758, 1.356, 12.914], [3.336, 8.902, 16.816], [5.542, 1.287, 20.687], [7.692, 2.287, 15.3], [1.469, 6.743, 15.582], [8.765, 0.309, 18.797], [10.282, 6.006, 16.497], [2.817, 5.419, 16.332], [4.034, 2.859, 16.192], [5.365, 5.027, 17.339], [2.357, 8.587, 14.928], [3.234, 3.89, 18.702], [3.873, 4.376, 17.124], [8.321, 7.568, 18.823], [6.783, 8.424, 19.621], [1.054, 0.212, 15.775], [8.822, 3.995, 15.048], [8.882, 7.085, 17.0], [3.414, 9.403, 18.571], [4.688, 1.378, 16.876], [8.267, 5.314, 17.716], [9.21, 1.839, 16.533]]}, "structure_after_r2SCAN": {"cell_angstrom": [10.5, 10.5, 30.0], "elements": "Si O Si O O O O O O Si O O Si O O O Si O O O Si O O O Si O O O O O Si O Si Si Si Si Si Si O O O O O Si Si O O O Si O O Si O Si Si O O Si O Si O O O O Si O O O O O Si O O Hf O O O O O O O O Hf Hf O Hf O O Hf O O O O O O O O O Hf Hf Hf Hf Hf Hf Hf O Hf O O O O O Hf Hf Hf Hf O O O Hf O O O Hf O O O Hf O O O O O Hf Hf O O O O Hf O Hf O O O V O O O V O Sc Sc O O O O O O O V O V O O V O V O O", "tags": "00101001100001000111111100000101000011100011011011010110011001000110111021122122111211212121211222121211122111121121221122221122221212211212122111111111111111111111111111", "positions_angstrom": [[4.132, 8.754, 6.083], [2.688, 8.373, 5.381], [10.022, 9.528, 12.144], [7.721, 10.191, 6.444], [8.605, 8.701, 12.249], [3.812, 10.216, 6.691], [1.936, 1.716, 6.201], [3.783, 3.139, 10.227], [4.207, 9.083, 12.34], [5.612, 3.394, 6.795], [0.353, 2.418, 8.291], [10.269, 0.332, 6.797], [8.254, 7.881, 8.618], [9.467, 2.838, 10.476], [8.756, 3.938, 8.053], [3.432, 5.638, 8.501], [9.342, 2.672, 8.884], [1.455, 2.012, 10.689], [2.134, 7.246, 12.321], [6.211, 2.444, 10.856], [3.651, 7.651, 11.798], [5.723, 4.99, 10.478], [7.328, 1.952, 13.324], [1.289, 6.352, 10.018], [0.407, 1.832, 6.753], [3.043, 1.366, 8.47], [9.001, 9.326, 8.601], [4.945, 4.82, 6.371], [0.233, 7.231, 5.702], [0.429, 8.711, 11.058], [9.237, 6.753, 6.141], [3.5, 7.702, 10.159], [8.638, 3.799, 6.426], [2.546, 6.866, 9.126], [3.883, 5.871, 6.946], [1.753, 7.31, 6.228], [0.811, 7.144, 11.344], [6.042, 2.409, 12.482], [3.533, 0.525, 10.814], [9.83, 2.774, 5.925], [2.514, 5.866, 6.051], [5.71, 3.415, 8.399], [7.836, 7.193, 15.72], [1.631, 9.944, 14.334], [7.04, 8.724, 6.225], [5.73, 4.016, 12.879], [0.249, 9.451, 13.595], [8.46, 1.379, 8.406], [5.346, 3.502, 9.952], [9.912, 0.565, 11.681], [4.424, 7.41, 6.971], [8.413, 7.177, 11.654], [5.634, 8.903, 5.421], [5.858, 5.438, 12.037], [10.53, 2.047, 11.438], [9.16, 6.843, 7.764], [8.917, 5.226, 5.713], [2.909, 1.782, 10.022], [8.007, 7.33, 10.091], [3.354, 1.25, 6.902], [6.888, 8.104, 7.746], [9.895, 6.48, 11.822], [7.098, 3.296, 6.129], [4.581, 2.198, 6.39], [8.854, 0.055, 7.556], [2.49, 0.332, 13.277], [4.578, 7.83, 16.41], [1.863, 7.658, 7.848], [7.27, 6.228, 12.308], [4.652, 6.487, 12.329], [3.818, 0.176, 12.358], [8.114, 7.74, 5.478], [9.35, 1.612, 24.35], [7.166, 1.481, 19.021], [8.478, 3.178, 18.624], [6.541, 1.609, 24.4], [9.35, 5.114, 24.347], [0.216, 8.638, 20.526], [1.611, 3.36, 22.588], [4.106, 8.61, 24.351], [0.847, 3.478, 15.575], [8.208, 5.216, 20.535], [1.759, 8.449, 19.075], [10.645, 10.358, 23.976], [0.155, 2.826, 12.855], [4.438, 3.166, 20.27], [4.101, 1.616, 24.346], [6.494, 9.909, 18.627], [7.978, 1.611, 22.877], [4.394, 1.283, 18.244], [4.142, 6.86, 22.391], [6.558, 1.603, 16.631], [9.356, 8.612, 24.35], [8.111, 8.623, 20.74], [0.827, 5.458, 13.877], [4.098, 5.114, 24.351], [6.54, 5.11, 24.401], [4.136, 3.367, 22.391], [6.934, 4.957, 18.913], [5.395, 6.861, 23.976], [9.711, 3.943, 16.984], [2.729, 5.112, 22.875], [9.75, 3.348, 20.293], [9.612, 6.915, 20.276], [4.493, 6.796, 20.346], [6.861, 3.361, 22.587], [10.648, 6.861, 23.972], [9.699, 8.783, 16.573], [0.381, 1.78, 20.51], [8.302, 1.631, 20.726], [0.532, 6.778, 18.839], [9.387, 3.36, 22.393], [1.747, 5.179, 19.276], [10.259, 0.101, 17.029], [7.978, 5.111, 22.876], [4.249, 10.416, 20.18], [9.39, 10.359, 22.392], [1.291, 5.111, 24.398], [5.461, 5.03, 20.441], [9.96, 0.084, 20.307], [1.29, 1.61, 24.404], [6.547, 8.612, 24.402], [6.864, 10.36, 22.584], [5.39, 3.361, 23.974], [5.524, 8.649, 20.592], [6.079, 6.947, 18.944], [6.866, 6.862, 22.59], [5.398, 10.359, 23.975], [1.614, 10.361, 22.588], [4.14, 10.358, 22.394], [0.87, 10.268, 18.65], [9.39, 6.862, 22.39], [6.015, 3.188, 18.917], [2.733, 8.612, 22.877], [2.727, 1.611, 22.877], [0.27, 5.115, 20.687], [2.998, 4.947, 20.815], [1.617, 6.863, 22.582], [1.92, 8.05, 17.023], [10.641, 3.36, 23.977], [3.151, 1.569, 20.7], [7.982, 8.611, 22.878], [1.297, 8.609, 24.4], [2.971, 8.713, 20.744], [3.083, 6.735, 18.982], [10.601, 3.996, 14.193], [4.232, 0.004, 15.898], [0.498, 3.783, 18.472], [4.89, 1.298, 12.874], [3.458, 8.907, 16.603], [5.687, 1.319, 20.468], [7.833, 2.294, 15.137], [1.552, 6.774, 15.411], [8.888, 0.338, 18.604], [10.367, 6.056, 16.286], [2.871, 5.453, 16.197], [4.116, 2.88, 15.988], [5.468, 5.039, 17.133], [2.483, 8.618, 14.773], [3.36, 3.916, 18.5], [3.97, 4.4, 16.92], [8.445, 7.636, 18.609], [6.908, 8.479, 19.418], [1.228, 0.249, 15.662], [8.938, 4.028, 14.892], [8.971, 7.147, 16.804], [3.552, 9.443, 18.352], [4.803, 1.405, 16.654], [8.375, 5.384, 17.521], [9.337, 1.855, 16.354]]}, "run_times": ["melt and quench of 2 cells with the learned potential PET-MAD, 64 runs (170 atoms): 3,135 to 6,532 s each on 4 vCPUs (AMD EPYC).", "r²SCAN relaxation, 127 runs (170 atoms): 95 to 1,466 s each on 16 vCPUs (AMD EPYC, Intel Xeon).", "HSE06 single point, 4 runs (170 atoms): 606 to 835 s each on 16 vCPUs (AMD EPYC)."]}